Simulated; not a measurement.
{"formula": "BiCrO3", "space_group": "Pnma", "property": "surface energy and band edges", "of": {"face": "(0 1 0)", "termination": "half a plane of BiO, with O at 1.61 Å beneath it as cut"}, "method": {"name": "r²SCAN+U (U = 1 eV on Cr) on a slab, with HSE06 for the band edges that are marked so", "program": "dft", "known_error": "Magnets with a gap are untested, and on ten faces of other crystals ionisation energies were on average 0.8 eV too low in r²SCAN and 0.4 eV off in HSE06, and up to 1.7 and 1.1 too low. No slab in those tests had a U."}, "notes": ["Those differ slightly, which adds to the error of any difference between the runs, and can by itself fail a check.", "The slab was started in the crystal's magnetic order, and no other was tried at the face.", "The band edges are the crystal's own, and leave out the face's states in the gap.", "The moments are sizes, for each element's outermost atoms, however deep those lie. Each is within a sphere whose radius is about 0.4 of its atom's shortest bond, so a change in that bond at the face changes the value by that alone.", "The cut leaves half of one plane on each side, and a face that ends in a whole plane can have very different values.", "The cut breaks 26.6 Bi–O (2.37 to 2.67 Å) and 6.6 Cr–O (2.00 Å) bonds per nm², for the two new faces together.", "With a U, the d or f electrons at a face may have several states, and no other was sought.", "The slab is bare and stoichiometric. A learned potential (PET-OMat) chose its cut and starting positions, from which r²SCAN+U relaxed it, with its middle held. A reconstruction may have been missed.", "The remaining notes are on the crystal's structure and ground state.", "The measured crystal that matches it was made under high pressure, and may be only metastable at normal pressure.", "In our tests on oxides, the gap in r²SCAN with a U missed measured ones by 0.5 eV on average, and was about as often too wide as too narrow.", "With spin–orbit coupling a gap in r²SCAN+U is usually too narrow, so it needn't be nearer the real one than the gap without.", "r²SCAN+U can choose the wrong magnetic order, or give one to a crystal that really has none."], "caution": "Some of these results are doubtful; see the notes after them.", "structure": {"cell": {"a": 5.574, "b": 7.741, "c": 5.404}, "sites": [["Bi", "4c", 0.0479, 0.25, 0.4921], ["Cr", "4a", 0, 0, 0], ["O", "4c", 0.4764, 0.25, 0.5879], ["O", "8d", 0.2033, 0.5425, 0.6999]], "relaxed_in": "r²SCAN+U (U = 1 eV on Cr)", "starting_structure": "a measured one from the Crystallography Open Database", "slab": {"atoms": 60, "thickness_A": 23.2, "surface_cell": {"a": 5.4, "b": 5.57, "gamma": 90.0}}}, "values": {"surface_energy_J_per_m2": 1.35, "ionisation_energy_eV": 4.43, "electron_affinity_eV": 2.0, "ionisation_energy_hse06_eV": 4.99, "electron_affinity_hse06_eV": 1.68, "gap_at_face_eV": 1.74, "empty_surface_states_below_conduction_bottom_eV": 0.68, "tensile_surface_stress_averaged_over_directions_N_per_m": 1.5, "outer_atoms_move_out_from_slab_middle_A": {"Bi": 0.05, "O": -0.17}, "moment_within_spheres_of_topmost_atoms_μB": {"Cr": 2.34}, "their_moment_within_spheres_in_the_crystal_μB": {"Cr": 2.41}}, "ground_state": {"method": "r²SCAN+U", "program": "dft", "energy_above_hull_meV_per_atom": 20, "magnetic_order": "antiferromagnetic"}, "notes_on_the_results": {"notes": ["The values leave out spin–orbit coupling, which takes the crystal's gap from 2.43 to 1.95 eV, and can move both band edges.", "Another cut of this face, which the learned potential puts about as low or lower, wasn't calculated to the end or failed a check."]}, "run_times": {"this_property": ["The learned potential PET-OMat, first guess at the structure, which DFT may not use (20 atoms): 7 s on 4 vCPUs (Intel Xeon).", "The learned potential PET-OMat, screening and relaxations of candidate slabs, 4 runs: from 72 s (at most 96 atoms, 1 face) to 5.7 min (at most 96 atoms, 11 faces) on 16 vCPUs (AMD EPYC), summing to 13 min.", "r²SCAN+U relaxation in a fixed cell, 6 runs (9 k-points, spin-polarised, cell with vacuum): from 42 s (40 atoms, 6 steps) to 3.2 min (60 atoms, 7 steps) on 16 vCPUs (AMD EPYC), summing to 9.1 min.", "r²SCAN+U single point, 14 runs (spin-polarised): from 13 s (20 atoms, 60 k-points) to 4.3 min (60 atoms, 16 k-points, cell with vacuum) on 16 vCPUs (AMD EPYC), summing to 14 min.", "r²SCAN+U single point with band energies, 3 runs (60 atoms, spin-polarised, cell with vacuum): from 2.6 min (16 k-points, bands at 28 k-points) to 3.6 min (12 k-points, bands at 22 k-points) on 16 vCPUs (AMD EPYC), summing to 9.8 min.", "r²SCAN+U single point with band energies (20 atoms, 32 k-points, bands at 1 k-point, spin-polarised): 28 s on 4 vCPUs (AMD EPYC).", "HSE06 single point with band energies (20 atoms, 32 k-points, bands at 3 k-points, spin-polarised): 74 s on 16 vCPUs (AMD EPYC).", "HSE06 single point, 3 runs (40 atoms, spin-polarised, cell with vacuum): from 19 min (6 k-points) to 32 min (9 k-points) on 16 vCPUs (AMD EPYC), summing to 76 min.", "r²SCAN+U single point (60 atoms, 100 k-points, spin-polarised, cell with vacuum): 22 min on 32 vCPUs (AMD EPYC).", "Together these used 44 vCPU-hours.", "These runs were for 4 cuts of its faces together."]}}